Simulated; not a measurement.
{"case": "Te in place of Si at the interface of CoSi₂(001) on Si(001), sevenfold", "method": "The results below are calculated by density functional theory, and not measured. Each follows the name of its functional. The learned potential PET-MAD relaxed 165 starting structures. From its lowest, undistorted sites, forms found in other regions and displacements of the best, r²SCAN in our DFT code (PAW, 500 eV, Gaussian smearing of 0.1 eV) relaxed 19 to 0.02 eV/Å on a shifted 3×3 k-mesh, and gave the listed sites' values on 6×6. The slab has a dipole correction. Its two ends are held, at the distance that PET-MAD's relaxation or else the clean cell gave, unless r²SCAN's stress across it was over 0.3 GPa and so reset that. HSE06, also in our DFT code, ran on the whole cell at r²SCAN's structures. Its value is its difference from r²SCAN on 4×4, added to r²SCAN's. Taking that on 3×3 instead moves the energies and shifts that are given by up to 0.12 eV. For 4 of HSE06's sites our DFT code warned that a state with a gap or unpaired electrons might lie lower, which wasn't pursued. Band edges are the bulk crystal's in the same functional, placed in the cell by the potential at its atoms. For the lower density, only each region's lowest site, and any undistorted rival of a distorted one, were relaxed again by r²SCAN in a wider cell, with spin where they had it and values on 3×3. The meshes leave a change of under about 0.03 eV between the densities unresolved. A site has spin only where a moment is given. Nothing has spin–orbit coupling.", "check_against_measurements": "This method failed its check against measurements: r²SCAN missed 14 segregation and partition energies at silicides and germanides by 0.46 eV (root mean square), against 0.28 eV for guessing zero, though nearly all of those rest on one study each and about half weren't at equilibrium. Its shifts at the lowest site missed 22 measured changes in the effective barrier, mostly at unknown densities of dopant, by 0.26 eV, against 0.29 eV for guessing no change, and had the right sign for only 11 of the 15 that were 0.1 eV or more. No measurement tested the segregation energy from the semiconductor's interior, which site is lowest, the barriers themselves, or any value in HSE06 or at the lower density.", "numerical_checks": "In 24 cases at contacts, r²SCAN single points in VASP came within 0.08 eV of our DFT code's for one segregation energy each and any shift, and a finer k-mesh moved those by up to 0.04 eV. A longer search found no lower site for that energy but for a form of Se in Si that only a dense sheet can take. A slab thinner by a fifth moved four dopants' energies at one contact by up to 0.07 eV from the semiconductor's interior and 0.13 eV from the metal's.", "limits": "This is one ordered interface at 0 K, with one dopant atom in each cell. It has no steps, dislocations, vacancies, clusters or second phases, which can dominate a real sample, and nothing tests whether so much of the dopant would dissolve.", "interface": "Calculated figures here are r²SCAN's, unless another method is named. CoSi₂ (fluorite type, space group Fm-3m, with a = 5.32 Å before straining) is laid with its (001) face on Si(001), and its [1 0 0] direction along the semiconductor's [1 0 0]. The semiconductor has r²SCAN's own lattice, and the contact is strained to fit it, by +2.4% both along that direction and across it. That leaves it under a mean tension of 3.8 GPa, which a relaxed film lacks. That stress lowers a dopant's energy inside the contact by about 0.12 eV for each 5 Å³ that it adds, and does the opposite for one that shrinks the crystal. The Si ends in a plane of 4 Si, with 2 bonds between those atoms. The next plane has 4 Co, and the one over it 8 Si. The bonds from the semiconductor to the contact, up to 1.2 times the sum of the covalent radii, are 12 Si–Co of 2.31 to 2.33 Å and 4 Si–Si of 2.48 Å. Each Co atom at the interface has seven Si neighbours. The slab has 30 Å of the semiconductor under 14 Å of the contact. The contact's far face is held on the strained crystal's sites, and is bare. Hydrogen closes every bond of the semiconductor's far face. The learned potential PET-MAD searched over where each crystal ends and how the two lie, with single atoms of Co and Si added or removed, and r²SCAN relaxed 10 of its lowest structures. This one was picked for its whole plane of sevenfold Co, and lay about 0.1 J/m² over the lowest. Short anneals with that potential then found no lower arrangement of the same atoms. The search may have missed a lower structure, and kept only abrupt ones, so any mixing or further reaction of the two crystals is left out. The structure wasn't compared with a measured one.", "definitions": "The segregation energy is that of the cell with Te on the lowest site found at the interface, less that with it on the lowest found in one side's interior, both in place of Si. It is negative where the dopant prefers the interface, which reaches from about 3.8 Å under the boundary to 3.8 Å over it. The boundary is the height at which Si, below, meets CoSi₂. The energies in sites count from that lowest site at the interface. Every cell is neutral and has one dopant, so in an interior too the dopants form a sheet. Its carriers can pass to the other side, 1 to 2 nm away, so that reference isn't a bulk crystal's at a set Fermi level. The shift is the doped cell's barrier for electrons less the clean cell's, from the electrostatic potential at the deep atoms of each side, so that it includes any band bending in the first 1 to 2 nm. The barrier for holes changes by as much the other way. A barrier lies between the Fermi level and a band edge of bulk Si, and is negative where the Fermi level is in that band. Te was also tried in place of Co or as an interstitial, with DFT only where the potential put that near the lowest. Sites that replace different atoms are compared at the chemical potentials that the crystals Si and CoSi₂ set.", "warnings": ["In r²SCAN the fit leaves CoSi₂ under a mean tension of 3.8 GPa, which can move a misfitting dopant's energy there by tenths of an eV from a relaxed film's.", "Some of these results are doubtful; see the notes after them."], "dopant_density_in_1e14_per_cm2": 1.69, "segregation_energy_eV": {"from the interior of Si": {"r2SCAN": -1.08, "HSE06": -1.41}, "from the interior of CoSi₂": {"r2SCAN": -1.16, "HSE06": -1.12}}, "electron_barrier_shift_eV": {"r2SCAN": -0.09, "HSE06": -0.08}, "lowest_site_at_the_interface": {"relaxed_in": "r2SCAN", "place": "the second atomic layer of CoSi₂", "sort": "in place of Si", "height_over_the_boundary_A": 1.4, "neighbours": "4 Co at 2.47 to 2.48 Å", "replaces_atom": 103}, "partition_energy_eV": {"inside CoSi₂ less inside Si": {"r2SCAN": null, "HSE06": null}}, "barriers_eV": {"r2SCAN": {"clean": {"for electrons": 0.49, "for holes": 0.28}, "doped": {"for electrons": 0.4, "for holes": 0.37}}, "HSE06": {"clean": {"for electrons": 0.68, "for holes": 0.47}, "doped": {"for electrons": 0.6, "for holes": 0.55}}}, "at_a_lower_density_in_r2SCAN": {"dopant_density_in_1e14_per_cm2": 0.84, "segregation_energy_eV": {"from the interior of Si": -1.36, "from the interior of CoSi₂": -1.05}, "electron_barrier_shift_eV": -0.06, "neighbours_at_the_interface": "4 Co at 2.43 to 2.47 Å"}, "sites": [{"relaxed_in": "r2SCAN", "place": "the interior of Si", "sort": "in place of Si", "height_over_the_boundary_A": -16.8, "neighbours": "2 Si at 2.54 Å", "replaces_atom": 43, "an_atom_beside_it_bonds_to_one_beside_its_copy_in_the_next_cell": true, "largest_move_of_another_atom_A": 0.8, "counts_as_the_interface": false, "energy_eV": {"r2SCAN": 1.08, "HSE06": 1.41}}, {"relaxed_in": "r2SCAN", "place": "the seventh atomic layer of Si", "sort": "in place of Si", "height_over_the_boundary_A": -8.7, "neighbours": "2 Si at 2.55 Å", "replaces_atom": 60, "an_atom_beside_it_bonds_to_one_beside_its_copy_in_the_next_cell": true, "largest_move_of_another_atom_A": 0.8, "counts_as_the_interface": false, "energy_eV": {"r2SCAN": 1.04}}, {"relaxed_in": "r2SCAN", "place": "the third atomic layer of Si", "sort": "in place of Si", "height_over_the_boundary_A": -3.2, "neighbours": "4 Si at 2.58 to 2.71 Å", "replaces_atom": 86, "counts_as_the_interface": true, "energy_eV": {"r2SCAN": 0.38, "HSE06": 0.57}, "electron_barrier_shift_eV": {"r2SCAN": -0.53, "HSE06": -0.71}}, {"relaxed_in": "r2SCAN", "place": "the second atomic layer of Si", "sort": "in place of Si", "height_over_the_boundary_A": -1.9, "neighbours": "1 Co at 2.46 Å and 4 Si at 2.60 to 2.70 Å", "replaces_atom": 87, "counts_as_the_interface": true, "energy_eV": {"r2SCAN": 0.46}, "electron_barrier_shift_eV": {"r2SCAN": -0.4}}, {"relaxed_in": "r2SCAN", "place": "the first atomic layer of Si", "sort": "in place of Si", "height_over_the_boundary_A": -0.8, "neighbours": "2 Co at 2.46 Å and 4 Si at 2.67 to 2.79 Å", "replaces_atom": 88, "counts_as_the_interface": true, "energy_eV": {"r2SCAN": 0.26}, "electron_barrier_shift_eV": {"r2SCAN": -0.18}}, {"relaxed_in": "r2SCAN", "place": "the second atomic layer of CoSi₂", "sort": "in place of Si", "height_over_the_boundary_A": 1.4, "neighbours": "4 Co at 2.47 to 2.48 Å", "replaces_atom": 103, "counts_as_the_interface": true, "energy_eV": {"r2SCAN": 0.0, "HSE06": 0.0}, "electron_barrier_shift_eV": {"r2SCAN": -0.09, "HSE06": -0.08}}, {"relaxed_in": "r2SCAN", "place": "the interior of CoSi₂", "sort": "in place of Si", "height_over_the_boundary_A": 9.6, "neighbours": "4 Co at 2.40 Å and 2 Si at 2.75 to 2.76 Å", "replaces_atom": 142, "counts_as_the_interface": false, "energy_eV": {"r2SCAN": 1.16, "HSE06": 1.12}}], "change_in_an_electrons_potential_energy": {"about": "In r²SCAN, with the dopant on that lowest site: the median over the other atoms in slices of 4 Å, against the deep atoms of Si.", "height_over_the_boundary_A": [-30, -26, -22, -18, -14, -10, -6, -2, 2, 6, 10, 14], "eV": [0.0, 0.0, 0.0, 0.0, 0.0, 0.0, 0.0, -0.01, -0.07, 0.07, 0.08, 0.09]}, "why_null": ["For r²SCAN's partition energy and HSE06's partition energy: a site's form may exist only in a dense sheet, and no wider cell bore it out."], "structures": {"about": "Cartesian positions in Å, both relaxed in r²SCAN. The doped one has the lowest site at the interface, and began from PET-MAD's relaxed structure. Atoms count from 1.", "cell": [[7.6993, 0.0, 0.0], [0.0, 7.6993, 0.0], [0.0, 0.0, 59.48]], "boundary_z": 38.18, "held_atoms": [1, 2, 9, 10, 17, 18, 25, 26, 33, 34, 35, 36, 37, 38, 39, 40, 146, 147, 148, 154, 155, 156, 162, 163, 164, 170, 171, 172], "clean": ["Si 1.599 5.771 7.873", "Si 1.946 7.696 9.159", "Si 3.868 3.846 10.517", "Si 3.832 5.771 11.877", "Si 5.757 1.921 13.237", "Si 5.760 3.846 14.598", "Si 7.685 7.695 15.959", "Si 7.686 1.921 17.321", "Si 1.598 1.921 7.873", "Si 1.947 3.846 9.159", "Si 3.867 7.696 10.517", "Si 3.832 1.921 11.877", "Si 5.757 5.771 13.238", "Si 5.760 7.696 14.598", "Si 7.686 3.845 15.959", "Si 7.686 5.770 17.320", "Si 5.449 5.771 7.873", "Si 5.796 7.695 9.159", "Si 0.018 3.846 10.518", "Si 7.681 5.771 11.877", "Si 1.907 1.921 13.237", "Si 1.911 3.846 14.598", "Si 3.836 7.695 15.959", "Si 3.837 1.921 17.321", "Si 5.449 1.921 7.873", "Si 5.797 3.846 9.158", "Si 0.018 7.695 10.518", "Si 7.681 1.921 11.877", "Si 1.907 5.771 13.238", "Si 1.911 7.696 14.598", "Si 3.836 3.845 15.959", "Si 3.837 5.770 17.320", "H 0.125 5.770 7.671", "H 2.165 5.771 6.500", "H 2.165 1.922 6.500", "H 0.125 1.922 7.671", "H 3.975 5.770 7.671", "H 6.015 5.771 6.500", "H 3.975 1.921 7.671", "H 6.015 1.921 6.500", "Si 1.912 5.770 18.681", "Si 1.913 7.694 20.043", "Si 3.838 3.846 21.404", "Si 3.840 5.770 22.767", "Si 5.765 1.920 24.123", "Si 5.766 3.842 25.487", "Si 7.691 7.698 26.848", "Si 7.692 1.920 28.217", "Si 1.918 5.770 29.559", "Si 1.920 7.683 30.931", "Si 3.845 3.857 32.292", "Si 1.912 1.920 18.682", "Si 1.913 3.846 20.042", "Si 3.838 7.694 21.404", "Si 3.840 1.920 22.763", "Si 5.765 5.770 24.129", "Si 5.766 7.697 25.487", "Si 7.691 3.841 26.848", "Si 7.692 5.770 28.201", "Si 1.918 1.920 29.581", "Si 1.920 3.857 30.931", "Si 3.845 7.683 32.292", "Si 5.762 5.770 18.681", "Si 5.763 7.694 20.043", "Si 7.688 3.846 21.404", "Si 7.689 5.770 22.767", "Si 1.915 1.920 24.123", "Si 1.916 3.842 25.487", "Si 3.841 7.699 26.848", "Si 3.843 1.920 28.217", "Si 5.768 5.770 29.559", "Si 5.769 7.682 30.931", "Si 7.694 3.857 32.292", "Si 5.762 1.921 18.682", "Si 5.763 3.846 20.043", "Si 7.688 7.694 21.404", "Si 7.689 1.920 22.763", "Si 1.915 5.770 24.128", "Si 1.916 7.697 25.487", "Si 3.842 3.841 26.848", "Si 3.843 5.770 28.201", "Si 5.768 1.920 29.581", "Si 5.769 3.857 30.931", "Si 7.694 7.683 32.292", "Si 3.846 5.770 33.680", "Si 5.771 1.920 34.978", "Si 5.773 3.821 36.381", "Si 7.698 0.709 37.637", "Si 3.846 1.920 33.625", "Si 5.771 5.770 35.058", "Si 5.773 0.019 36.381", "Si 7.698 3.131 37.637", "Si 7.696 5.770 33.680", "Si 1.921 1.920 34.978", "Si 1.923 3.821 36.381", "Si 3.848 0.709 37.637", "Si 7.696 1.920 33.625", "Si 1.921 5.770 35.058", "Si 1.923 0.019 36.381", "Si 3.848 3.131 37.637", "Co 5.773 3.785 38.724", "Si 7.698 3.821 40.020", "Si 5.776 5.769 39.961", "Co 3.849 1.920 41.366", "Si 5.774 1.919 42.620", "Si 3.850 3.871 42.597", "Co 1.926 7.679 43.889", "Co 5.773 0.054 38.724", "Si 7.698 0.018 40.020", "Si 5.774 1.920 40.096", "Co 3.851 5.769 41.255", "Si 5.775 5.769 42.556", "Si 3.850 7.667 42.597", "Co 1.926 3.858 43.888", "Co 1.924 3.786 38.724", "Si 3.849 3.821 40.020", "Si 1.926 5.769 39.961", "Co 7.699 1.919 41.366", "Si 1.925 1.919 42.620", "Si 7.700 3.871 42.597", "Co 5.775 7.679 43.889", "Co 1.924 0.054 38.724", "Si 3.849 0.018 40.020", "Si 1.925 1.920 40.096", "Co 7.700 5.769 41.256", "Si 1.926 5.769 42.556", "Si 7.700 7.667 42.597", "Co 5.775 3.858 43.888", "Si 3.850 -0.003 45.192", "Si 1.925 1.919 45.200", "Co 7.700 5.769 46.493", "Si 3.850 3.841 45.192", "Si 1.925 5.769 45.202", "Co 7.700 1.919 46.500", "Si 7.700 -0.003 45.192", "Si 5.775 1.919 45.200", "Co 3.850 5.769 46.493", "Si 7.700 3.841 45.192", "Si 5.775 5.769 45.202", "Co 3.850 1.919 46.500", "Si 1.925 5.768 47.794", "Si 7.699 7.688 47.800", "Co 5.775 3.844 49.102", "Si 7.699 3.842 50.396", "Si 5.774 5.768 50.394", "Co 3.849 1.918 51.686", "Si 5.774 1.919 52.980", "Si 3.849 3.843 52.980", "Si 1.925 1.919 47.794", "Si 7.699 3.849 47.800", "Co 5.775 7.693 49.102", "Si 7.699 7.694 50.396", "Si 5.774 1.919 50.393", "Co 3.849 5.768 51.686", "Si 5.774 5.768 52.980", "Si 3.849 7.693 52.980", "Si 5.775 5.768 47.794", "Si 3.850 7.688 47.800", "Co 1.925 3.844 49.102", "Si 3.850 3.842 50.396", "Si 1.924 5.768 50.394", "Co 0.000 1.918 51.686", "Si 1.924 1.919 52.980", "Si 0.000 3.843 52.980", "Si 5.775 1.919 47.795", "Si 3.850 3.849 47.800", "Co 1.925 7.693 49.102", "Si 3.850 7.694 50.396", "Si 1.924 1.919 50.393", "Co 0.000 5.768 51.686", "Si 1.924 5.768 52.980", "Si 0.000 7.693 52.980"], "doped": ["Si 1.599 5.771 7.748", "Si 1.946 7.696 9.034", "Si 3.868 3.845 10.395", "Si 3.831 5.770 11.758", "Si 5.756 1.920 13.120", "Si 5.759 3.845 14.483", "Si 7.684 7.694 15.847", "Si 7.684 1.919 17.211", "Si 1.598 1.921 7.749", "Si 1.947 3.846 9.034", "Si 3.867 7.695 10.395", "Si 3.831 1.920 11.757", "Si 5.756 5.770 13.120", "Si 5.759 7.694 14.483", "Si 7.684 3.844 15.847", "Si 7.684 5.769 17.210", "Si 5.449 5.771 7.748", "Si 5.796 7.695 9.034", "Si 0.018 3.845 10.396", "Si 7.681 5.770 11.758", "Si 1.907 1.920 13.120", "Si 1.910 3.844 14.483", "Si 3.835 7.694 15.847", "Si 3.835 1.919 17.211", "Si 5.449 1.921 7.748", "Si 5.797 3.846 9.034", "Si 0.017 7.695 10.396", "Si 7.681 1.920 11.758", "Si 1.907 5.769 13.121", "Si 1.910 7.694 14.483", "Si 3.835 3.844 15.847", "Si 3.835 5.769 17.210", "H 0.125 5.770 7.546", "H 2.165 5.771 6.375", "H 2.165 1.922 6.376", "H 0.125 1.922 7.546", "H 3.975 5.770 7.546", "H 6.015 5.771 6.375", "H 3.975 1.921 7.546", "H 6.015 1.921 6.375", "Si 1.910 5.769 18.573", "Si 1.910 7.693 19.937", "Si 3.836 3.844 21.300", "Si 3.836 5.768 22.666", "Si 5.761 1.918 24.023", "Si 5.761 3.838 25.390", "Si 7.686 7.697 26.753", "Si 7.688 1.917 28.127", "Si 1.912 5.767 29.461", "Si 1.913 7.671 30.843", "Si 3.838 3.860 32.206", "Si 1.910 1.919 18.574", "Si 1.910 3.845 19.937", "Si 3.835 7.692 21.300", "Si 3.836 1.918 22.661", "Si 5.761 5.768 24.031", "Si 5.761 7.697 25.390", "Si 7.686 3.837 26.754", "Si 7.685 5.767 28.106", "Si 1.912 1.917 29.499", "Si 1.913 3.862 30.843", "Si 3.839 7.674 32.206", "Si 5.760 5.769 18.573", "Si 5.760 7.693 19.937", "Si 7.685 3.844 21.300", "Si 7.685 5.768 22.666", "Si 1.911 1.918 24.024", "Si 1.911 3.840 25.390", "Si 3.836 7.697 26.754", "Si 3.835 1.918 28.127", "Si 5.762 5.767 29.468", "Si 5.763 7.680 30.842", "Si 7.687 3.859 32.206", "Si 5.760 1.919 18.574", "Si 5.760 3.845 19.937", "Si 7.685 7.692 21.300", "Si 7.686 1.918 22.661", "Si 1.911 5.768 24.030", "Si 1.911 7.695 25.390", "Si 3.836 3.837 26.753", "Si 3.839 5.767 28.106", "Si 5.762 1.917 29.490", "Si 5.762 3.853 30.842", "Si 7.688 7.674 32.205", "Si 3.854 5.767 33.609", "Si 5.764 1.918 34.854", "Si 5.766 3.778 36.291", "Si 7.719 0.730 37.538", "Si 3.826 1.917 33.530", "Si 5.764 5.767 35.021", "Si 5.766 0.057 36.291", "Si 7.720 3.106 37.539", "Si 7.674 5.767 33.608", "Si 1.914 1.917 34.907", "Si 1.917 3.841 36.300", "Si 3.813 0.729 37.539", "Si 7.700 1.917 33.529", "Si 1.914 5.767 34.957", "Si 1.916 -0.007 36.301", "Si 3.813 3.106 37.539", "Co 5.767 3.484 38.626", "Si 7.754 3.704 39.994", "Te 5.769 5.768 39.578", "Co 3.831 1.917 41.426", "Si 5.768 1.918 42.669", "Si 3.850 3.906 42.579", "Co 1.922 7.650 43.863", "Co 5.766 0.352 38.625", "Si 7.754 0.133 39.993", "Si 5.768 1.918 40.220", "Co 3.849 5.767 41.140", "Si 5.771 5.767 42.574", "Si 3.850 7.628 42.579", "Co 1.921 3.884 43.863", "Co 1.917 3.732 38.667", "Si 3.781 3.704 39.993", "Si 1.925 5.768 39.836", "Co 7.704 1.918 41.426", "Si 1.918 1.917 42.651", "Si 7.692 3.907 42.578", "Co 5.772 7.659 43.886", "Co 1.916 0.106 38.667", "Si 3.779 0.130 39.993", "Si 1.919 1.919 40.125", "Co 7.694 5.768 41.135", "Si 1.921 5.767 42.478", "Si 7.693 7.628 42.578", "Co 5.772 3.875 43.886", "Si 3.841 -0.014 45.184", "Si 1.922 1.918 45.183", "Co 7.702 5.767 46.496", "Si 3.840 3.849 45.184", "Si 1.922 5.767 45.197", "Co 7.698 1.918 46.482", "Si 7.703 -0.014 45.184", "Si 5.772 1.918 45.196", "Co 3.842 5.768 46.496", "Si 7.702 3.849 45.185", "Si 5.772 5.767 45.208", "Co 3.846 1.918 46.482", "Si 1.923 5.768 47.795", "Si 7.699 7.691 47.796", "Co 5.773 3.840 49.097", "Si 7.698 3.842 50.394", "Si 5.774 5.768 50.397", "Co 3.849 1.918 51.686", "Si 5.774 1.919 52.980", "Si 3.850 3.843 52.980", "Si 1.923 1.918 47.787", "Si 7.699 3.844 47.796", "Co 5.773 7.696 49.097", "Si 7.698 7.694 50.394", "Si 5.774 1.918 50.397", "Co 3.849 5.768 51.686", "Si 5.774 5.768 52.980", "Si 3.850 7.693 52.980", "Si 5.772 5.768 47.795", "Si 3.847 7.691 47.796", "Co 1.923 3.841 49.099", "Si 3.848 3.842 50.394", "Si 1.924 5.768 50.397", "Co 0.000 1.918 51.686", "Si 1.924 1.919 52.980", "Si 0.000 3.843 52.980", "Si 5.772 1.918 47.787", "Si 3.847 3.844 47.796", "Co 1.923 7.694 49.099", "Si 3.848 7.694 50.394", "Si 1.924 1.918 50.396", "Co 0.000 5.768 51.686", "Si 1.924 5.768 52.980", "Si 0.000 7.693 52.980"]}, "notes_on_the_results": {"warnings": ["On some of the other sites r²SCAN's Fermi level reaches a band edge, which limits their shifts.", "On one or more of the main sites, an atom beside Te bonds to one beside its copy in the next cell. A lone dopant may not be able to take that form, so any values at the lower density are the better guide.", "In r²SCAN the segregation energy from Si changes by −0.28 eV at the lower density, so the main value isn't a lone dopant's."]}, "run_times": ["r²SCAN relaxation in our DFT code, 35 runs (172 to 344 atoms): 151 to 756 s each on 16 vCPUs (AMD EPYC).", "search of the dopant's sites with the learned potential PET-MAD (172 atoms): 669 s on 16 vCPUs (AMD EPYC).", "r²SCAN single point in our DFT code, 27 runs (2 to 344 atoms): 3 to 559 s each on 16 vCPUs (AMD EPYC).", "run in our DFT code that needed a larger machine (172 atoms): 458 s on 32 vCPUs (AMD EPYC).", "HSE06 single point in our DFT code, 5 runs (172 atoms): 426 to 761 s each on 60 vCPUs (Intel Xeon).", "HSE06 single point in our DFT code, 5 runs (172 atoms): 307 to 366 s each on 32 vCPUs (AMD EPYC).", "HSE06 single point in our DFT code, 3 runs (172 atoms): 2,992 to 4,601 s each on 60 vCPUs (Intel Xeon).", "HSE06 single point in our DFT code, 3 runs (172 atoms): 227 to 294 s each on 16 vCPUs (AMD EPYC).", "r²SCAN single point in our DFT code, 3 runs (344 atoms): 363 to 433 s each on 32 vCPUs (AMD EPYC).", "r²SCAN band edges of a bulk crystal in our DFT code, 2 runs (2 atoms): 5 s each on 16 vCPUs (AMD EPYC).", "HSE06 band edges of a bulk crystal in our DFT code (2 atoms): 7 s on 16 vCPUs (AMD EPYC)."]}